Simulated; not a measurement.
{"formula": "La4Rh", "space_group": "I4_1/amd", "property": "Bader charges", "method": {"name": "r²SCAN, with Bader's analysis of the density", "program": "our DFT code", "known_error": "In our tests on over 100 crystals, our DFT code's and VASP's mean charges of an element differed by 0.01 e in the median, and by about 0.3 e at most, in perchlorates, where our DFT code's match a calculation with all the electrons."}, "notes": ["A Bader charge is not an oxidation state: in a salt it's usually smaller, and in an alloy it also counts how the atoms share the space.", "Our own script averages the atoms' charges, and gives any maximum of the density on a bond between two like atoms of a non-metal or metalloid to those atoms.", "Electrons between the atoms, as in an electride, count as an atom's unless the density has a maximum there."], "caution": "The crystal's structure or ground state is in some doubt; see the notes after the results.", "values": {"mean_charges_e": {"La": 0.51, "Rh": -2.04}, "mean_basin_volumes_Å3": {"La": 35.8, "Rh": 31.5}}, "structure": {"origin_choice": 2, "cell": {"a": 8.901, "c": 8.823}, "sites": [["La", "16h", 0, 0.046, 0.2096], ["Rh", "4a", 0, 0.75, 0.125]], "relaxed_in": "r²SCAN", "starting_structure": "a calculated one, made by putting other elements into a structure from the Materials Project or the Crystallography Open Database and relaxing it with the learned potential PET-OMat"}, "ground_state": {"method": "r²SCAN", "program": "our DFT code", "energy_above_hull_meV_per_atom": 0, "magnetic_order": "ferromagnetic", "kind_of_order_is_decided_in_this_method": false}, "notes_on_the_results": {"notes": ["The remaining notes are on the crystal's structure and ground state.", "The magnetic order is undecided, since a rougher run with opposed spins, which are slight within the atomic spheres, ended near or below parallel spins and wasn't followed up. DFT often gives a metal weak moments that the real one lacks, so this one's may not be real."]}, "run_times": {"this_property": ["Our DFT code, r²SCAN single point with Bader charges (10 atoms, 256 k-points, spin-polarised): 39 s on 16 vCPUs (AMD EPYC)."]}}